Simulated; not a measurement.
{"formula": "Cu2HgGeSe2S2", "space_group": "C2", "property": "point defect", "of": {"defect": "S on Se's site"}, "method": {"name": "HSE06 supercell at one k-point, with the atoms held where r²SCAN left them after a search in PBEsol, and corrected for its size", "program": "VASP 6.6.1, with our DFT code for the band gap and the permittivities, and pydefect 0.10.1 for the correction", "known_error": "This sort of defect wasn't checked systematically, but donors' levels deeper than 0.1 eV were 0.3 eV from measured ones on average, and anion vacancies' 0.5 eV; those tests had no host whose gap r²SCAN closes."}, "notes": ["Charges from +2 to −2 were calculated, in a supercell of 48 atoms whose images lie 10.4 Å apart. There, at one mean-value k-point, away from Γ, VASP relaxed 15 defect structures with PBEsol, and then, with r²SCAN, the best at each charge that the defect held. A relaxation stops, often at its first step in the second functional, once it is predicted to gain under 4 meV more in the first or 8 meV in the second, and that gain is counted. One that runs out of steps may have up to 50 meV left. The size correction (after Kumagai and Oba) uses a static permittivity of 13.8 to 16.2 by axis, from our DFT code's perturbation theory with r²SCAN. That functional gives this crystal a direct gap of only 0.06 eV, so the permittivity is a rough one, from a coarse k-mesh that avoids the points of high symmetry.", "An electron that might trap itself beside it wasn't sought. Only the nearest neighbours are listed, so longer bonds may be left out.", "The remaining notes are on the crystal's structure and ground state.", "The ground state's two gaps alone don't show whether spin–orbit coupling has inverted the bands.", "r²SCAN puts Cu's and Ag's filled d levels too high, so such a compound's gap is typically 0.6 to 1.1 eV too narrow, and can close."], "values": {"host_band_gap_eV": 0.76, "stable_charges": [0], "transition_levels": []}, "structure": {"cell": {"a": 12.11, "b": 5.64, "c": 5.656, "beta": 117.1}, "sites": [["Cu", "4c", 0.2505, 0, 0.2803], ["Hg", "2a", 0, 0.5024, 0], ["Ge", "2b", 0, 0.0176, 0.5], ["Se", "4c", 0.1398, 0.7805, 0.8652], ["S", "4c", 0.1323, 0.234, 0.4036]], "relaxed_in": "r²SCAN", "starting_structure": "a calculated one from the Open Quantum Materials Database"}, "ground_state": {"method": "r²SCAN", "program": "our DFT code", "energy_above_hull_meV_per_atom": 19, "magnetic_order": "none"}, "notes_on_the_results": {"notes": ["VASP then ran HSE06 on one of the defect's structures and on the perfect cell, with the atoms held. Those are the states that were stable in r²SCAN or might become so, and the hybrid hasn't tested any other charge. The valence-band top is the perfect cell's highest level, moved by r²SCAN's step from its k-point to the true top, and the gap of 0.8 eV is HSE06's by our DFT code. Spin–orbit coupling is left out, and may narrow that gap by up to a few tenths of an eV.", "The defect is neutral at every Fermi level, with no level found in the gap. No positive state was found to be stable in the gap. No negative state was found to be stable in the gap.", "Counting from the valence-band top, the study from r²SCAN's energies, in the same gap, has no level in the gap.", "At a charge of 0, it has 1 Ge at 2.28 Å, 2 Cu at 2.30 Å and 1 Hg at 2.60 Å, where Se had 1 Ge at 2.39 Å, 2 Cu at 2.44 Å and 1 Hg at 2.66 Å."]}, "run_times": {"this_property": ["Our DFT code, r²SCAN single point (8 atoms, 60 k-points): 12 s on 4 vCPUs (AMD EPYC).", "Our DFT code, HSE06 single point with band energies, 2 runs (8 atoms, 5×5×5 k-mesh): 2.3 min (bands at 1 k-point) and 3.5 min (bands at 5 k-points) on 16 vCPUs (AMD EPYC).", "Our DFT code, HSE06 single point (8 atoms, 5×5×5 k-mesh): 1.7 min on 16 vCPUs (AMD EPYC).", "Our DFT code, r²SCAN single point with band energies (8 atoms, 5×5×5 k-mesh, bands at 4 k-points): 12 s on 4 vCPUs (AMD EPYC).", "Our DFT code, r²SCAN DFPT permittivity and Born charges with their ground state (8 atoms, 48 k-points): 2.6 min on 16 vCPUs (AMD EPYC).", "Our DFT code, r²SCAN DFPT Γ-point phonons with their ground state (8 atoms, 48 k-points): 14 min on 16 vCPUs (AMD EPYC).", "pydefect, finite-size charge corrections, 12 runs: 2 to 3 s each on 4 vCPUs (AMD EPYC), summing to 26 s.", "Its runs, timed or not, include those on the perfect crystal, and the semilocal search for the defect's structures."]}}